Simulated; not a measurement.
{"formula": "Mg2Co5Ge4", "space_group": "Fmmm", "property": "Bader charges", "method": {"name": "r²SCAN, with Bader's analysis of the density", "program": "our DFT code", "known_error": "In our tests on over 100 crystals, our DFT code's and VASP's mean charges of an element differed by 0.01 e in the median, and by about 0.3 e at most, in perchlorates, where our DFT code's match a calculation with all the electrons."}, "notes": ["Sites are numbered by element in the order of the structure's list, and are given only where an element's atoms differ by 0.05 e or more.", "A Bader charge is not an oxidation state: in a salt it's usually smaller, and in an alloy it also counts how the atoms share the space.", "Our own script averages the atoms' charges, and gives any maximum of the density on a bond between two like atoms of a non-metal or metalloid to those atoms.", "The remaining notes are on the crystal's structure and ground state.", "r²SCAN puts the magnetic metals Cr, Fe and Co too low in energy beside many of their compounds, so one that has been made can seem unstable, most of all where that element is among its competing phases.", "r²SCAN can give a metal moments that are too large, or that the real one lacks, and can choose the wrong order."], "caution": "Some of these results are doubtful; see the notes after them.", "values": {"mean_charges_e": null}, "structure": {"cell": {"a": 5.094, "b": 8.807, "c": 14.45}, "sites": [["Mg", "8i", 0, 0, 0.3936], ["Co", "4a", 0, 0, 0], ["Co", "8e", 0.25, 0.25, 0], ["Co", "8f", 0.25, 0.25, 0.25], ["Ge", "16m", 0, 0.16, 0.1299]], "relaxed_in": "r²SCAN", "starting_structure": "a calculated one from the Alexandria database"}, "ground_state": {"method": "r²SCAN", "program": "our DFT code", "energy_above_hull_meV_per_atom": 145, "magnetic_order": "ferrimagnetic", "kind_of_order_is_decided_in_this_method": false}, "notes_on_the_results": {"notes": ["A run for this analysis departs from the ground state's: a moment differs by 0.56 μB. So one of the two isn't converged, or they are in different states. For that reason its figures, which follow, don't count as the crystal's values.", "Bader charges, in e, as each element's mean: Mg +1.63, Co −0.39 and Ge −0.32.", "Where an element's atoms differ, their charges by site are: Co1 −0.51, Co2 −0.44 and Co3 −0.28.", "The atoms' regions have mean volumes, in Å³, of: Mg 6.4, Co 15.3 and Ge 18.1.", "The remaining notes are on the crystal's structure and ground state.", "The magnetic order is undecided, since the lowest states are too close to rank with confidence."]}, "run_times": {"this_property": ["Our DFT code, r²SCAN single point with Bader charges (11 atoms, 600 k-points, spin-polarised): 2.0 min on 16 vCPUs (Intel Xeon)."]}}